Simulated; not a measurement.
{"property": "XPS core-level shifts at a defect", "host": "α-quartz SiO₂", "formula": "SiO2", "space_group": "P3_221", "defect": "As on a site of Si", "symbol": "As_Si(-1)", "charge": -1, "series": ["Core-level shifts of As in α-quartz SiO₂", "Core-level shifts of the host's atoms around a guest on a site of Si in α-quartz SiO₂"], "method": "Every value is calculated by DFT, and not measured, in the plane-wave PAW program VASP 6.6.1. The cell has 144 sites, on a lattice from r²SCAN in our DFT code, with one mean-value k-point, a cutoff of 410 eV and the PAW files As_GW, O and Si_GW. The start is the lowest state of this charge in an earlier search of many sites, shapes and spins, in r²SCAN and HSE06. Its relaxation is in the meta-GGA r²SCAN, as a closed shell. That state's bonds, charges and core levels are used to choose at most three atoms, within 5.5 Å of the defect. On that structure, r²SCAN, the screened hybrid HSE06 and the GGA PBEsol give each one's binding energy as the difference of two total energies (ΔSCF), without and with a whole core hole. Its electron leaves the cell, the valence electrons relax, and the atoms and the other core electrons are held. The hole has no spin, and there is no spin–orbit coupling. Such an energy holds a constant of the PAW file, so only its shift is given, from a reference in the same supercell. Our own code aligns each cell with the perfect one by its far atoms' core levels, and takes out the potential of a charged defect's images, as Kumagai and Oba's point charges (Phys. Rev. B 89, 195205) in the crystal's calculated static permittivity. Bader charges are from critic2, with the smooth valence density summed in the whole density's basins, so they can differ from all-electron ones. The warm-ups start from neutral atoms' density, which in a charged cell draws a harmless warning from VASP's mixer (BRMIX).", "definitions": "A positive shift is to a higher binding energy. It's that between two peaks of one sample, with one Fermi level, in the limit of few defects. A defect that moves the Fermi level also moves all the peaks together, which isn't counted. A charged defect's own potential is counted, with no screening by free carriers or by a nearby defect of the other sign. The initial-state part is from the Kohn–Sham core level in the ground state, and the screening part is the rest, which is negative where the electrons screen the hole better than at the reference. The final state is the one that an SCF with a closed shell reached, and there are no satellites, widths or intensities. Few atoms lie beside a dilute defect, so a shift doesn't show that its peak could be seen. A small v is a vacancy.", "lab_check": "This method missed its lab check, whose mark was a mean miss of 25%. On 36 shifts of a host's atom with one or two known bonds changed, r²SCAN's mean miss was 0.63 eV, or 56% of the measured shifts' mean size (59% in HSE06 and 52% in PBEsol). Of the 34 that were measured at 0.3 eV or more, it gave 33 the right sign and 1 almost no shift, but it gave the smaller shift of Si–H in silicon the wrong sign. All are lines of O, C, Si, Ge or As, so no metal's line was checked, and none was measured at a lone defect in a bulk crystal. They are of the same bond at a surface, at an interface or in a film, where its strain, screening and charge differ. Our shift was too large in 13 of the 14 where our defect was charged (mostly O–H), and too small in 15 of the 22 where it was neutral. On 6 shifts between two forms of a guest, mostly in heavily doped or implanted samples, r²SCAN's mean miss was 2.55 eV (89%), with every sign right. Most of that miss is from two shifts in SiO₂ between forms of opposite charge, which it made about 2.5 times too large.", "known_error": "In our tests in r²SCAN, a cell about twice as large moved 35 shifts at 16 charged defects by a mean 0.02 eV (1.5% of their mean size) and at most 0.08, and 12 shifts at 6 neutral ones by a mean 0.04 eV (6%) and at most 0.15, at a deep defect in silicon. A cutoff of 600 eV with harder PAW files for the light elements moved 20 shifts by a mean 0.01 eV (0.7%). Like atoms' core levels in the perfect cells differ by up to 0.04 eV, and mostly by under 0.01, so a shift of under 0.1 eV means little. Searching 61 defects again, with three times the random moves, found a lower state at 7 of their 183 stable charges (4%).", "notes": ["This PAW file for As freezes the shallow 3d shell that holds the hole, which can put its shifts off, above all beside O or F. "], "lines": [{"line": "As 3d", "atom": "As1", "which": "the defect's own As", "neighbours_in_r²SCAN": "4 O at 1.83 to 1.94 Å", "Bader_charge_in_r²SCAN_e": 1.86, "against": "the line of As_Si(+1) in the same crystal", "shift_eV": {"r²SCAN": -4.84, "HSE06": -4.82, "PBEsol": -4.59}, "agreement_between_methods": "The three methods agree on the sign. They span 0.25 eV, or 5% of their mean size.", "parts_in_r²SCAN_eV": {"initial_state": -5.16, "screening": 0.32}, "alignment_and_images_included_in_r²SCAN_eV": -1.46, "reference_sites_in_r²SCAN": [{"neighbours": "4 O at 1.68 Å", "Bader_charge_e": 2.83}]}, {"line": "O 1s", "atom": "O2", "which": "the O whose bonds the defect changes most, or one of several such, which is on or near a site of its own, 1.8 Å from the nearest part of the defect", "neighbours_in_r²SCAN": "1 Si at 1.61 Å and 1 As at 1.83 Å", "Bader_charge_in_r²SCAN_e": -1.42, "against": "the line of O in the perfect crystal", "shift_eV": {"r²SCAN": -2.13, "HSE06": -2.13, "PBEsol": -2.09}, "agreement_between_methods": "The three methods agree on the sign. They span 0.04 eV, or 2% of their mean size.", "parts_in_r²SCAN_eV": {"initial_state": -1.45, "screening": -0.68}, "alignment_and_images_included_in_r²SCAN_eV": -0.7, "reference_sites_in_r²SCAN": [{"neighbours": "2 Si at 1.61 to 1.62 Å", "Bader_charge_e": -1.62}]}, {"line": "O 1s", "atom": "O5", "which": "of the O at and around the defect, the one with the largest initial-state shift, which is on or near a site of its own, 1.9 Å from the nearest part of the defect", "neighbours_in_r²SCAN": "1 Si at 1.57 Å and 1 As at 1.94 Å", "Bader_charge_in_r²SCAN_e": -1.49, "against": "the line of O in the perfect crystal", "shift_eV": {"r²SCAN": -3.24, "HSE06": -3.26, "PBEsol": -3.12}, "agreement_between_methods": "The three methods agree on the sign. They span 0.14 eV, or 4% of their mean size.", "parts_in_r²SCAN_eV": {"initial_state": -2.5, "screening": -0.74}, "alignment_and_images_included_in_r²SCAN_eV": -0.7, "reference_sites_in_r²SCAN": [{"neighbours": "2 Si at 1.61 to 1.62 Å", "Bader_charge_e": -1.62}]}], "structure_in_r²SCAN": {"shape": "One As lies 0.43 Å from a 4-fold site of Si, with 4 O at 1.83 to 1.94 Å.", "largest_force_eV_per_Å": 0.03, "triplet_above_the_closed_shell_at_this_structure_and_k_point_eV": 4.26, "nearest_and_most_shifted_atoms": {"columns": "atom, x, y and z (Å from the defect's middle), Bader charge (e), and initial-state shift (eV; As 3d, O 1s and Si 2p) from its own site in the perfect crystal, or for one of the defect's own atoms from its reference", "rows": ["As1 0.000 0.000 0.000 +1.86 -5.16", "O2 -0.194 -1.335 -1.231 -1.42 -1.45", "O3 -1.035 -0.826 1.263 -1.42 -1.42", "O4 -1.627 0.807 -0.647 -1.48 -2.45", "O5 1.578 -0.965 0.592 -1.49 -2.50", "Si6 0.715 -2.542 -1.773 +3.22 -1.03", "Si7 -2.531 -0.644 1.825 +3.22 -1.00", "Si8 -1.990 1.661 -1.913 +3.21 -1.48", "Si9 2.458 -0.926 1.888 +3.21 -1.60", "O10 2.356 0.469 -2.439 -1.62 -0.67", "O11 -0.729 2.302 2.462 -1.62 -0.64", "O12 -0.717 2.210 -2.798 -1.62 -0.84", "O13 2.268 0.408 2.816 -1.62 -0.93", "O14 1.629 -3.318 -0.690 -1.62 -1.04", "O15 -3.684 -0.274 0.754 -1.62 -1.01", "O16 2.388 2.739 -1.142 -1.62 -0.55"]}, "references": {"As_Si(+1)": "One As lies on a 4-fold site of Si, with 4 O at 1.68 Å."}, "primitive_cell_Å": ["4.9192 0.0000 0.0000", "-2.4596 4.2602 0.0000", "0.0000 0.0000 5.4160"], "supercell_matrix": [[-2, 1, 0], [-2, -3, 0], [2, 1, 2]], "nearest_image_Å": 13}, "run_times": ["r²SCAN relaxation in VASP, with core levels and a triplet's single point (144 atoms): 1,749 s on 16 vCPUs (AMD EPYC).", "r²SCAN relaxation of the perfect cell in VASP, with core levels and Bader charges (144 atoms): 271 s on 16 vCPUs (Intel Xeon).", "r²SCAN relaxation in VASP, with core levels, a triplet's single point and Bader charges (144 atoms): 1,133 s on 16 vCPUs (AMD EPYC).", "r²SCAN single point in VASP, and its Bader charges in critic2, 3 runs (144 atoms): 191 to 247 s each on 16 vCPUs (AMD EPYC, Intel Xeon).", "r²SCAN single points without a core hole and with each, in VASP, from a semilocal warm-up, 3 runs (144 atoms): 248 to 786 s each on 16 vCPUs (AMD EPYC).", "HSE06 single point without a core hole, in VASP, from a semilocal warm-up, 3 runs (144 atoms): 596 to 880 s each on 16 vCPUs (AMD EPYC).", "HSE06 single point with a core hole, in VASP, from a semilocal warm-up, 5 runs (144 atoms): 600 to 1,044 s each on 16 vCPUs (AMD EPYC, Intel Xeon).", "PBEsol single points without a core hole and with each, in VASP, from a semilocal warm-up, 3 runs (144 atoms): 157 to 275 s each on 16 vCPUs (AMD EPYC).", "PBEsol single point without a core hole, in VASP, from a semilocal warm-up (144 atoms): 74 s on 16 vCPUs (Intel Xeon)."]}